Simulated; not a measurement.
{"property": "adsorption energy", "adsorbate": "AlCl3", "adsorbate_name": "aluminium trichloride", "adsorbate_formula": "AlCl3", "surface": "dried amorphous SiO₂, with strained, exposed Si and 1.4 free OH per nm²", "series": ["Adsorption of the methylaluminium chlorides on dried amorphous SiO₂, with strained, exposed Si and 1.4 free OH per nm², changing the number of Cl", "Adsorption of compounds of Al on dried amorphous SiO₂, with strained, exposed Si and 1.4 free OH per nm², changing the ligands", "Adsorption of AlCl3 on amorphous SiO₂, changing how the surface is ended"], "definition": "The energy of the slab with one adsorbate, less those of the relaxed clean slab and the free adsorbate, so that a negative one means binding. It has no zero-point, thermal or spin–orbit term.", "method": "Plane-wave PAW DFT, with a dipole correction and Gaussian smearing of 0.01 eV, extrapolated to none. r²SCAN+rVV10 relaxed the slabs at a cutoff of 570 eV with the Γ point. rev-vdW-DF2, RPBE-D3, HSE06-D3 and ωB97M-V are self-consistent single points on those structures, at 510 eV (570 for ωB97M-V). D3 is the dftd3 library's, with zero damping for RPBE and Becke–Johnson damping for HSE06. The free adsorbate is in a box, at Γ. The DFT code's cutoffs are the middle of a smooth edge, and its single points have its search for lower electronic states. The slab's runs have no spin, and that with the adsorbate was tested for a magnetic state.", "slab": "The slab was cut from a glass that the learned potential PET-MAD-S 1.6 quenched from the melt, and that r²SCAN+rVV10 relaxed to zero stress. Its lower part is held, and the cut bonds there are capped with H or OH. That potential chose which silanols to condense, and annealed the top, and r²SCAN+rVV10 then chose among several forms. Its cell has 58 O, 29 Si and 8 H, and one adsorbate on one side, which is 0.69 per nm².", "search": "The learned potential PET-MAD with D3 and another learned potential proposed poses from 208 starts and 48 further moves. DFT took a few steps in 12 trials, and went on to relax 6. The search was for the whole molecule, and didn't look for its reactions, whose products may lie much lower. Starts were put in contact, so a barrier may lie between the gas and a structure here.", "known_errors": "Against 14 measured energies of small molecules on hydroxylated silica, r²SCAN+rVV10 failed our check. It missed them by 0.51 eV on average (95% of their mean), mostly binding too strongly, and changes between like cases by 0.30 eV (326%). The other methods' errors in the energies were 83% in rev-vdW-DF2, 78% in RPBE-D3, 101% in HSE06-D3 and 93% in ωB97M-V. All but one of those cases set a powder against the best site of a small patch of glass, which has deep hollows and strained Si. They leave out additions across a Si–O bond, by a rule made after the first results. On quartz, the one crystal, r²SCAN+rVV10's error was 5%. None of those adsorbates had Al or Cl. In 76 adsorptions of molecules on silicon and, less often, its oxide and nitride, mostly weak ones, the mean differences from our values corrected to CCSD(T) were 8% (0.05 eV) for r²SCAN+rVV10, 10% for rev-vdW-DF2, 12% for ωB97M-V, 15% for RPBE-D3 and 17% for HSE06-D3. In 70 random cases, two searches that were at least as thorough as this one differed by over 0.05 eV in five (by up to 1.2 eV, or about 50%), and in a sixth only one of them found a minimum with the molecule whole. So a lower structure is missed in a few per cent or more. In 25 cases, 1.3 to 2 times the area moved the energy by 0.02 eV on average (1%), and 0.19 at most. In 27 cases on nine crystalline faces, a slab half as thick again moved it by 0.01 eV on average (1%) and 0.08 at most, but on rutile TiO₂(110) the thickness moved it by up to 0.3 eV (12%). ", "notes": ["This is one patch of 1.5 nm² of one glass, whose sites differ from each other and from other patches'. It has strained small rings, and hollows about 5 Å deep. Its two silanols are a vicinal pair, with no hydrogen bond. One top Si is strongly flattened, and may be unusually reactive.", "The energies count from a single molecule, but its vapour can be largely dimers or larger clusters, from which it would bind less strongly.", "The energies here count from a higher, metastable form."], "adsorption_energy_eV": {"r²SCAN+rVV10": -1.6, "rev-vdW-DF2": -1.37, "RPBE-D3": -1.27, "HSE06-D3": -1.67, "ωB97M-V": -1.61}, "the_same_from_half_of_Al2Cl6_eV": {"r²SCAN+rVV10": -0.88, "rev-vdW-DF2": -0.74, "RPBE-D3": -0.7, "HSE06-D3": -0.95, "ωB97M-V": -0.93}, "lower_product_from_another_start": {"about": "So in r²SCAN+rVV10 the whole adsorbate is at best metastable. The barrier to this wasn't calculated and may be high, and other products may lie lower.", "binding": "It is split into AlCl2 (bonded to the surface's O) and Cl (bonded to the surface's Si). Within the adsorbate 1 Al–Cl bond opened. Within the slab 1 Si–O bond opened."}, "log10_of_the_desorption_rate_per_s": {"about": "Only an estimate, which takes the binding energy for the barrier. Its prefactor of 1e16 per second is assumed, and could be off by two or three powers of ten. Each 0.1 eV of error in the energy is about another, and r²SCAN+rVV10 mostly binds too strongly, so the true rate is probably higher, and may lie outside the range. A reaction may come first.", "150 °C": {"r²SCAN+rVV10": -3, "range_over_the_functionals": [-4, 1]}, "300 °C": {"r²SCAN+rVV10": 2, "range_over_the_functionals": [1, 5]}}, "in_r²SCAN+rVV10": {"geometry": {"about": "A bond here is a distance within 0.4 Å of the sum of two covalent radii, or 0.3 Å with H.", "binding": "Its Al is bonded to 1 O of the surface.", "bonds_to_the_surface": {"adsorbate Al (which had bonds to 3 Cl) to surface O (which had bonds to 1 H and 1 Si)": {"ang": [1.91], "bond_index_ICOBI": [0.36]}}, "height_of_its_lowest_Cl_over_the_outermost_O_ang": -1.3, "its_most_changed_bonds_free_and_adsorbed_ang": {"Al–Cl": [[2.066, 2.116], [2.066, 2.113], [2.066, 2.097]]}, "angles_free_and_adsorbed_deg": {"at its bonded Al": [[120.0, 120.0, 120.0], [114.6, 116.7, 116.7]]}, "largest_move_in_the_slab_but_for_H_ang": {"Si": 0.12}, "shortest_distance_to_its_periodic_images_ang": 8.96}, "parts_of_the_energy_eV": {"straining_the_slab": 0.21, "straining_the_adsorbate": 0.33, "joining_the_two_in_those_shapes": -2.14}, "rVV10's_term_within_the_whole_eV": -0.33, "bader_charges_e": {"net_on_the_adsorbate's_atoms": 0.01, "at_its_closest_bonds_before_and_after": {"adsorbate Al (which had bonds to 3 Cl)": [2.44, 2.5], "surface O (which had bonds to 1 H and 1 Si)": [-1.43, -1.51]}}, "dipole_of_the_free_adsorbate_debye": 0.0, "shift_of_the_vacuum_level_on_adsorption_eV": 0.41, "vibrations": {"about": "Harmonic and unscaled. The slab is fixed but for atoms bonded to the adsorbate (unless 6.5 or more times as heavy as their partner), so some modes are partly the slab's. The zero-point change is with all of it fixed. The adsorbed list has only modes with over 12% of their kinetic energy on the adsorbate, so it may lack the Al–O stretching against the surface, in which mostly the slab's lighter atom moves. Modes against the surface are rough, and those under 100 cm⁻¹ aren't listed.", "free_per_cm": [626, 624, 385, 200, 146, 145], "adsorbed_per_cm": [570, 557, 407, 311, 271, 171, 147, 101], "change_of_zero_point_energy_on_adsorption_eV": 0.03}, "other_relaxed_structures": [{"binding": "Its Al is bonded to 1 O of the surface. It accepts 1 hydrogen bond.", "closest_bonds": ["adsorbate Al (which had bonds to 3 Cl) to surface O (which had bonds to 2 Si), 1.88 Å"], "energy_from_the_same_zero_eV": -1.58}, {"binding": "Its Al is bonded to 1 O of the surface; 1 of its Cl is bonded to 1 Si of the surface.", "closest_bonds": ["adsorbate Al (which had bonds to 3 Cl) to surface O (which had bonds to 1 H and 1 Si), 1.85 Å", "adsorbate Cl (which had bonds to 1 Al) to surface Si (which had bonds to 4 O), 2.39 Å"], "energy_from_the_same_zero_eV": -1.38}], "structure": {"about": "In Å, from the slab's nearest atom, with z along the outward normal.", "cell_ang": [[12.048, 0.0, 0.0], [-0.184, 12.041, 0.0], [0.0, 0.0, 31.0]], "adsorbate": ["Al -1.76 -0.47 0.57", "Cl -2.42 1.51 0.92", "Cl -2.55 -1.45 -1.13", "Cl -1.53 -1.69 2.26"], "nearest_atoms_of_the_slab": ["O 0.00 0.00 0.00", "H 0.14 0.96 0.04", "O 0.64 -2.42 -0.34", "Si 1.07 -0.95 -0.89", "O -4.82 3.01 -0.74", "O -5.48 -1.96 -2.92", "O -2.41 4.59 -0.74", "O -3.17 0.54 -3.94", "O -0.04 -3.60 -2.41", "O -5.32 0.74 -1.90", "Si -3.66 3.86 -1.57", "O 0.82 -0.67 -2.46", "Si 0.26 -3.95 -0.85", "O -2.96 2.81 -2.59", "O -0.81 1.29 -3.07"]}}, "orbital_levels_from_the_vacuum_eV": {"about": "A thin slab's edges differ from a thick crystal's, and may be those of either face. An empty level within 1.2 eV of the vacuum is left out.", "r²SCAN+rVV10": {"clean_slab_over_the_whole_zone": {"highest_filled": -8.0, "lowest_empty": -2.19}, "free_adsorbate": {"highest_filled": -8.32, "lowest_empty": -1.8}, "with_the_adsorbate_on_the_mesh": {"highest_filled": -7.85, "lowest_empty": -2.66, "shares_of_those_on_the_adsorbate": [0.97, 0.03]}}, "HSE06": {"clean_slab_over_the_whole_zone": {"highest_filled": -8.93, "lowest_empty": -2.01}, "free_adsorbate": {"highest_filled": -9.01, "lowest_empty": -1.85}, "with_the_adsorbate_on_the_mesh": {"highest_filled": -8.49, "lowest_empty": -2.45, "shares_of_those_on_the_adsorbate": [0.97, 0.04]}}}, "runs_below": "They are those on the slab with its adsorbate, and any that ran out of memory. The references' had like inputs, and are left out with their warnings. The first steps were stopped after six on purpose, which the DFT code can call a failure.", "run_times": ["relaxations with a learned potential, and not DFT (99 atoms): 11 s on one shared H100.", "search for poses with the learned potential PET-MAD-S 1.6.0 and D3 (99 atoms): 828 s on 16 vCPUs (Intel Xeon).", "r²SCAN+rVV10 first steps from several poses in the DFT code, 4 runs (99 atoms): 113 to 262 s each on 8 vCPUs (AMD EPYC).", "r²SCAN+rVV10 relaxation, 5 runs (99 atoms): 34 to 114 s each on 8 vCPUs (AMD EPYC).", "r²SCAN+rVV10 forces at displaced structures, for vibrations, in the DFT code (99 atoms): 899 s on 8 vCPUs (AMD EPYC).", "r²SCAN+rVV10 single point, 4 runs (99 atoms): 111 to 162 s each on 8 vCPUs (AMD EPYC).", "rev-vdW-DF2 and RPBE single points, 2 runs (99 atoms): 28 to 31 s each on 8 vCPUs (AMD EPYC).", "HSE06 single point, 2 runs (99 atoms): 12 to 17 s each on one H200.", "ωB97M-V single point, 2 runs (99 atoms): 17 to 19 s each on one H200."]}